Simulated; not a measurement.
{"formula": "Cu2MgSnS4", "space_group": "I-42m", "property": "second-order optical susceptibility", "method": {"name": "r²SCAN perturbation theory to third order, for the electrons at low frequency with the ions held", "program": "The DFT code, with our own scripts for the figures over directions", "known_error": "The error of these figures isn't known, since our tests against measurement counted no such run."}, "notes": ["The response has local fields but no excitons, and keeps r²SCAN's own gap, which is about 0.6 eV on its k-mesh, though a mesh can miss the band edges.", "Copper's filled 3d levels lie too high in r²SCAN, which often makes the gap far too narrow, so the electrons' response may be several times too large.", "A direction in square brackets is a lattice vector's.", "The values leave out spin–orbit coupling.", "The remaining notes are on the crystal's structure and ground state.", "r²SCAN puts Cu's and Ag's filled d levels too high, so such a compound's gap is typically 0.6 to 1.1 eV too narrow, and can close."], "caution": "Some of these results are doubtful; see the notes after them.", "structure": {"cell": {"a": 5.523, "c": 10.813}, "sites": [["Cu", "4d", 0, 0.5, 0.25], ["Mg", "2a", 0, 0, 0], ["Sn", "2b", 0, 0, 0.5], ["S", "8i", 0.2484, 0.2484, 0.3641]], "relaxed_in": "r²SCAN", "starting_structure": "a calculated one, made by putting other elements into a structure from the Materials Project or the Crystallography Open Database and relaxing it with the learned potential PET-OMat"}, "values": {"powder_d_pm_per_V": null, "largest_d_with_pump_and_harmonic_polarised_alike_pm_per_V": null}, "ground_state": {"method": "r²SCAN", "program": "dft", "energy_above_hull_meV_per_atom": 19, "magnetic_order": "none"}, "notes_on_the_results": {"notes": ["This run failed a check, so its figures are only in these notes, as calculated, and aren't given as values. In r²SCAN the least direct gap is only 0.62 eV, under our limit of 0.7 eV, below which a response of third order depends strongly on the gap, and may not be converged.", "d = χ⁽²⁾/2 in pm/V, with x, y and z along a, b and c: d₁₄ = −37.3, and symmetry gives the rest.", "Kurtz and Perry's root mean square over orientations, as for a powder, is 31.5 pm/V. With the pump and its harmonic polarised alike, d reaches 43.1 pm/V, along [221].", "The electrons' refractive index at low frequency is 2.719 for light polarised across c and 2.899 along it. Miller's ratio, the powder's d over the cube of the mean susceptibility of 6.73, is 0.103 pm/V. The run bounds its own numerical error at 0.01 pm/V in an entry of d."]}, "run_times": {"this_property": ["r²SCAN DFPT Raman tensors and χ⁽²⁾ with their ground state (8 atoms, 4×4×4 k-mesh, 14×14×14 k-mesh for the density and further k-points of its own for the field's response): 9.6 min on 16 vCPUs (AMD EPYC)."]}}